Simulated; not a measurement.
{"formula": "C32H24N6O2", "space_group": "P-1", "property": "relaxed structure and formation energy", "method": {"name": "r²SCAN+rVV10", "program": "dft", "known_error": "On molecular and organic crystals with hydrogen in our tests, none with a Hubbard U, it put 14 formation energies 0.1 eV per atom below their measured enthalpies, and made volumes 5% too small, on average. Its competing phases and elements may have used any of our builds. Put on one zero, their energies agreed within 0.13 meV per atom in nine of ten, but about one magnetic run in fifty ended in another state."}, "notes": ["The hull is built from a list of measured and predicted phases of these elements, in the same method. Most of those were relaxed by a learned potential and then loosely by DFT, which in a few left the potential's cell as it was.", "The formation energy leaves out zero-point energy, which matters with so much hydrogen.", "The cohesive energy is relative to free atoms, and not to free molecules.", "An organic compound can lie far above the hull and still keep, since its bonds change only over high barriers.", "The groups are judged by their atoms' distances, and leave out bonds to metals.", "A label such as C1 counts that element's sites, in the structure's order.", "The formation energy is relative to graphite, H₂ molecules, O₂ molecules and N₂ molecules.", "Our list of phases has no other structure of this formula, so none was compared.", "In a crystal of molecules, the gap in r²SCAN+rVV10 was typically 35 to 45% narrower than by G₀W₀ in our tests."], "structure": {"cell": {"a": 6.171, "b": 9.912, "c": 10.047, "alpha": 91.91, "beta": 97.76, "gamma": 103.48}, "sites": [["C", "2i", 0.0053, 0.3818, 0.2446], ["C", "2i", 0.0325, 0.955, 0.2999], ["C", "2i", 0.0682, 0.2265, 0.0304], ["C", "2i", 0.1033, 0.1422, 0.9138], ["C", "2i", 0.1042, 0.7034, 0.9866], ["C", "2i", 0.1324, 0.6219, 0.8782], ["C", "2i", 0.1564, 0.993, 0.6923], ["C", "2i", 0.17, 0.3063, 0.2518], ["C", "2i", 0.2971, 0.092, 0.916], ["C", "2i", 0.3161, 0.3063, 0.3815], ["C", "2i", 0.3256, 0.0182, 0.8025], ["C", "2i", 0.3384, 0.7176, 0.4922], ["C", "2i", 0.3659, 0.3404, 0.6113], ["C", "2i", 0.4213, 0.5456, 0.011], ["C", "2i", 0.4213, 0.6863, 0.3762], ["C", "2i", 0.4735, 0.7237, 0.6154], ["H", "2i", 0.0143, 0.558, 0.6678], ["H", "2i", 0.1707, 0.9752, 0.383], ["H", "2i", 0.1687, 0.9334, 0.6025], ["H", "2i", 0.2081, 0.7148, 0.0835], ["H", "2i", 0.1687, 0.7324, 0.4869], ["H", "2i", 0.2956, 0.3654, 0.6999], ["H", "2i", 0.3145, 0.5043, 0.0859], ["H", "2i", 0.3217, 0.6829, 0.2783], ["H", "2i", 0.4222, 0.1127, 1.0054], ["H", "2i", 0.4178, 0.7475, 0.709], ["H", "2i", 0.4786, 0.9825, 0.8], ["H", "2i", 0.4833, 0.3488, 0.955], ["O", "2i", 0.2867, 0.5451, 0.8837], ["N", "2i", 0.0587, 0.8804, 0.1935], ["N", "2i", 0.2064, 0.2326, 0.1459], ["N", "2i", 0.237, 0.3384, 0.4933]], "relaxed_in": "r²SCAN+rVV10", "before_relaxation": {"source": "a measured one from the Crystallography Open Database", "space_group": "P-1", "cell": {"a": 6.258, "b": 10.085, "c": 10.239, "alpha": 93.85, "beta": 98.76, "gamma": 102.47}, "sites": [["C", "2i", 0.0019, 0.3838, 0.2413], ["C", "2i", 0.038, 0.9575, 0.3011], ["C", "2i", 0.0619, 0.2274, 0.0277], ["C", "2i", 0.0964, 0.1418, 0.9119], ["C", "2i", 0.107, 0.7017, 0.9897], ["C", "2i", 0.134, 0.6209, 0.8814], ["C", "2i", 0.1474, 0.9897, 0.6933], ["C", "2i", 0.1634, 0.308, 0.2483], ["C", "2i", 0.2865, 0.091, 0.9161], ["C", "2i", 0.3091, 0.3079, 0.3778], ["C", "2i", 0.3136, 0.0154, 0.8041], ["C", "2i", 0.3486, 0.7139, 0.4956], ["C", "2i", 0.354, 0.3331, 0.6052], ["C", "2i", 0.4225, 0.5451, 0.0123], ["C", "2i", 0.434, 0.6902, 0.3819], ["C", "2i", 0.4805, 0.7168, 0.6188], ["H", "2i", 0.0155, 0.5629, 0.6827], ["H", "2i", 0.1529, 0.9766, 0.3765], ["H", "2i", 0.1605, 0.9373, 0.6155], ["H", "2i", 0.2007, 0.7087, 0.0733], ["H", "2i", 0.2023, 0.7279, 0.4899], ["H", "2i", 0.2963, 0.3499, 0.6837], ["H", "2i", 0.3297, 0.5091, 0.0778], ["H", "2i", 0.3492, 0.69, 0.2966], ["H", "2i", 0.3959, 0.1077, 0.9943], ["H", "2i", 0.4276, 0.7352, 0.6987], ["H", "2i", 0.444, 0.9817, 0.8034], ["H", "2i", 0.4931, 0.361, 0.9539], ["O", "2i", 0.2874, 0.5439, 0.8858], ["N", "2i", 0.0644, 0.8812, 0.1956], ["N", "2i", 0.1987, 0.2333, 0.1432], ["N", "2i", 0.2258, 0.3333, 0.4874]]}}, "values": {"formation_energy_eV_per_atom": -0.022, "energy_above_hull_meV_per_atom": 227, "cohesive_energy_eV_per_atom": 5.29, "band_gap_eV": 3.23, "gap_is_direct": false, "least_direct_gap_eV": 3.24, "density_g_per_cm3": 1.47, "volume_Å3_per_atom": 9.23, "magnetic_order": "none", "covalent_groups_of_non_metals_per_formula_unit": {"C32H24N6O2": 1}, "dimensions_of_bonding": 0, "is_polar": false, "nearest_neighbours_Å": {"C–H": 1.08, "C–N": 1.33, "C–O": 1.35}, "neighbours": {"C1, C5, C7, C9, C11, C12, C15 and C16": "1 H at 1.08 to 1.09 Å and 2 C at 1.39 to 1.40 Å (C–C–C 118 to 119°)", "C2 and C13": "1 H at 1.09 Å, 1 N at 1.33 Å and 1 C at 1.39 Å (N–C–C 123 to 124°)", "C3, C4, C8 and C10": "1 N at 1.34 Å and 2 C at 1.39 to 1.48 Å", "C6": "1 O at 1.35 Å and 2 C at 1.39 Å", "C14": "2 H at 1.09 Å (109° apart), 1 O at 1.43 Å and 1 C at 1.51 Å (O–C–C 106°)", "H1, H2, H3, H4, H5, H6, H7, H8, H9, H10, H11 and H12": "1 C at 1.08 to 1.09 Å", "O": "2 C at 1.35 and 1.43 Å (117° apart)", "N1, N2 and N3": "2 C at 1.33 to 1.34 Å (117 to 118° apart)"}, "lowest_mixture_of_other_formulas": [{"formula": "C", "share_of_atoms": 0.492}, {"formula": "NH3", "space_group": "P2_13", "share_of_atoms": 0.25, "formation_energy_eV_per_atom": -0.365, "structure_is_from": "the Materials Project"}, {"formula": "NH3·H2O", "space_group": "Pbca", "share_of_atoms": 0.219, "formation_energy_eV_per_atom": -0.675}, {"formula": "CH4", "space_group": "I-43m", "share_of_atoms": 0.039, "formation_energy_eV_per_atom": -0.258, "structure_is_from": "the Materials Project"}], "energy_above_that_mixture_meV_per_atom": 227}, "measured": ["Measured at 100 K: a = 6.258 Å, b = 10.085 Å, c = 10.239 Å, α = 93.85°, β = 98.76° and γ = 102.47° (Nikolayenko et al., Acta Crystallographica E, 2012; COD 2235795). The relaxed volume is 4.8% smaller. In the measured cell, the relaxed fractional coordinates put every atom but H within 0.11 Å of its measured place, and every H within 0.23 Å. A measured place of H is often rough, above all where it was found with X-rays, which hardly see H and put it too near the atom that it is bonded to."], "notes_on_the_results": {"notes": ["DFT reaches this structure both by itself and after a learned potential has taken the relaxation's first steps. No distortion of lower symmetry was looked for, except any that an order of spins or orbitals brings, so the crystal may be unstable against one.", "The strongest bonds, judged by their lengths, form separate C₃₂H₂₄O₂N₆ groups, and the shortest contact between those is H–H at 2.05 Å. Between atoms other than H it is C–N at 3.24 Å.", "No moments survive from a start with parallel spins.", "The band gap is indirect, from the zone-boundary point k = (−0.5, 0.5, 0.5) to a point near k = (−0.47, 0.13, 0.5). At their nearest, the two edges' k-points lie 0.24 Å⁻¹ apart. The least direct gap lies at the zone-boundary point k = (−0.5, 0.5, 0.5). Here k is in the reciprocal axes of the conventional cell."]}, "run_times": {"relaxation_and_ground_state": ["The learned potential PET-MAD, first guess at the structure, which DFT may not use (64 atoms): 44 s on 4 vCPUs (Intel Xeon).", "r²SCAN+rVV10 single point, 2 runs (64 atoms, 16 k-points, spin-polarised): 19 s each on 16 vCPUs (Intel Xeon).", "r²SCAN+rVV10 relaxation, 5 runs (64 atoms): from 15 s (16 k-points, 2 steps) to 58 s (16 k-points, 15 steps) on 16 vCPUs, summing to 2.5 min.", "r²SCAN+rVV10 single point with band energies, 2 runs (64 atoms, 16 k-points): 15 s (bands at 30 k-points) and 26 s (bands at 76 k-points) on 16 vCPUs (Intel Xeon).", "Together these used 63 vCPU-minutes."]}}